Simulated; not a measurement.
{"formula": "InZrS2", "space_group": "P3m1", "property": "orbital make-up of the electronic states", "method": {"name": "r²SCAN+rVV10, with Löwdin's projections of the states", "program": "our DFT code", "known_error": "In our tests on 61 crystals, our DFT code and VASP agreed within 0.05 eV on a centre and 1 point on a share nine times in ten, but another choice of orbitals often changes a share by 10 to 60% of itself, and typically moves a centre by 0.1 eV, or by 0.3 for an early metal's d and 0.7 for a metal's p."}, "notes": ["Our DFT code projects the states on free atoms' orbitals, made orthogonal by Löwdin's method, and our own script averages over energy, so counts and shares are approximate.", "A shell's centre is the mean energy of the middle 80% of its filled states, over all its element's atoms, and its marks are the means around their 10% and 90% points. Its count includes its share of the bonds, so a formally empty shell has one too.", "Energies are from the Fermi level, and states are counted down to −17 eV. A shell may have gaps between its marks, so its centre is a mean and needn't be a level. Weight in a distant band can pull a mark far out, and the centre too.", "Densities of states are of both spins, and are converged to about 5%, except beside narrow peaks and in dips. Those at the Fermi level are averaged over about 0.1 eV, so beside a steep edge they take in its tail.", "The rest of the states lies in shells that aren't named, such as most elements' outer s, or in no orbital, as between the atoms. Most metals' empty p shells aren't projected on, so their neighbours' counts and shares take in part of that weight.", "These states are calculated without spin–orbit coupling, which would split In 5p."], "caution": "The crystal's structure or ground state is in some doubt; see the notes after the results.", "values": {"filled_shells": {"In 5s": {"electrons_per_atom": 1.5, "centre_eV": -4.28, "lower_mark_eV": -7.0, "upper_mark_eV": -1.9}, "In 5p": {"electrons_per_atom": 1.3, "centre_eV": null, "lower_mark_eV": null, "upper_mark_eV": -0.3}, "Zr 4d": {"electrons_per_atom": 2.8, "centre_eV": null, "lower_mark_eV": null, "upper_mark_eV": -0.9}, "S 3p": {"electrons_per_atom": 4.6, "centre_eV": -4.06, "lower_mark_eV": -5.7, "upper_mark_eV": -2.4}}, "states_at_the_fermi_level_per_eV_per_atom": 0.47, "mean_states_per_eV_per_atom_in_ranges_from_the_fermi_level": {"−1.5 to 0 eV": 0.17, "−0.3 to 0 eV": 0.38, "0 to 0.3 eV": 0.48, "0 to 1.5 eV": 0.54}, "shares_at_the_fermi_level_percent": {"Zr 4d": 45, "In 5p": 33, "S 3p": 12, "In 5s": 6, "the rest": 5}, "states_at_the_fermi_level_per_eV_per_atom_of_its_element": {"In 5s": 0.1, "In 5p": 0.61, "Zr 4d": 0.84, "S 3p": 0.11}}, "structure": {"cell": {"a": 3.566, "c": 8.644}, "sites": [["In", "1a", 0, 0, 0], ["Zr", "1b", "1/3", "2/3", 0.4955], ["S", "1a", 0, 0, 0.6723], ["S", "1c", "2/3", "1/3", 0.3187]], "relaxed_in": "r²SCAN+rVV10", "starting_structure": "a calculated one from the Alexandria database"}, "ground_state": {"method": "r²SCAN+rVV10", "program": "our DFT code", "energy_above_hull_meV_per_atom": 49, "magnetic_order": "none"}, "notes_on_the_results": {"notes": ["Part of In 5p lies far down, among the s bands, which pull its lower mark down to −9.9 eV, and can pull its centre too, which comes out at −3.40 eV, so neither is given as a value.", "Part of Zr 4d lies far down, among the s bands, which pull its lower mark down to −10.8 eV, and can pull its centre too, which comes out at −4.36 eV, so neither is given as a value.", "Within 1.5 eV of the Fermi level the density of states, per eV and atom and averaged over about 0.1 eV, is highest (0.65) at +1.00 eV. Unaveraged, it is under 0.002, as in a gap or a very light band, from about −1.64 to −1.19 eV.", "The remaining notes are on the crystal's structure and ground state.", "Another structure of this formula, one from Alexandria in space group P-3m1, lies 11 meV per atom below the crystal."]}, "run_times": {"this_property": ["Our DFT code, r²SCAN+rVV10 single point with density of states (4 atoms, 576 k-points, 3,528-point k-mesh for the density of states): 19 s on 16 vCPUs (Intel Xeon)."]}}